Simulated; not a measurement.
{"fragment": "Hf(NH2)(HF)F3", "formula": "HfH3NF4", "face": "HfN(100)", "about": "Part of a network of reactions for the thermal atomic layer deposition of HfN on itself. The slab was cut from the crystal at rev-vdW-DF2's lattice (a = 4.529 Å), and is 6.9 Å thick, with its lowest 50% of atoms held and Hf and N outermost. In rev-vdW-DF2 it had the lowest surface energy of 6 endings with the film's own formula, of 6 low-index faces that aren't polar, each in its smallest cell. In rev-vdW-DF2's tests of this slab with Cl, CO and an adatom, a finer k-mesh than the energies' moved an energy of adsorption by up to 0.02 eV (1.1%), a wider cell (where the site was the same) by 0.01 eV (0.6%), and more held layers by 0.07 eV (3.0%), where the percentages are of those energies' mean size. Its low work function can bring the program's warning of density in the vacuum, but 7.5 Å more vacuum moved the energies of NH₃, NH₂ and Br by at most 0.001 eV (0.1% of their binding). Vibrations are taken on a rigid slab, so by the reduced mass the stretch of a bond to one of its N, other than H's, can be a quarter or more too low.", "method": "Plane-wave PAW DFT. rev-vdW-DF2 made the structures and vibrations, from starts that learned potentials proposed, and r²SCAN+rVV10, optB88-vdW and RPBE are single points on those structures. optB88-vdW is close kin to rev-vdW-DF2, so their agreement shows little, and RPBE has no dispersion, so it binds large fragments too weakly. A star marks what is adsorbed. Each fragment is alone in its cell on a clean face, where a film that grows is crowded and rough. Energies are electronic, with no zero-point energy unless they say so. The slab is Hf40N40, with its lowest 40 atoms held, in a cell of 1.03 nm² by 25 Å, with a dipole correction. Its k-mesh is 2×2 shifted for structures and 3×3 for energies, which are extrapolated from a Gaussian smearing of 0.2 eV. Each energy had a search for lower electronic states. rev-vdW-DF2's also tested for a magnet, and the other methods have spin only where it found one. Free molecules and solids were relaxed in rev-vdW-DF2 too, in cells and meshes of their own, and each method has one cutoff for them and the slab. Atoms count as bonded within 1.22 times the sum of their covalent radii plus 0.1 Å, and hollows of different stacking aren't told apart. Wavenumbers are with the slab held still, so by the reduced mass the stretch of a bond to one of its atoms is too low, by up to about half where that atom is much the lighter.", "search": "The learned potential PET-MAD relaxed 112 starts, which were made by docking it at random sites. It then tried 96 changes to the lowest. Another learned potential relaxed 144 more starts. DFT relaxed 3 of the proposed structures.", "known_errors": ["Against 9 binding energies of H, O and small molecules on Ru, Rh and Ir, derived from measurements, the mean absolute error was 0.33 eV (29% of the mean size) in rev-vdW-DF2, 0.49 (43%) in r²SCAN+rVV10, 0.33 (29%) in optB88-vdW and 0.29 (25%) in RPBE. In rev-vdW-DF2, all of them were too strong. RPBE's error is mostly that of NH₃ and two alkanes, which it binds too weakly or not at all. In rev-vdW-DF2, 7 differences between them of over 0.2 eV (0.61 on average) were 25% off, and 100% had the right sign. So rev-vdW-DF2 missed our pass mark (0.2 eV and 25%, with differences under 50% off and 85% right in sign). Trends between faces are barely tested. No measured case had a halogen, a precursor or a large ligand, or was on Mo or a compound.", "In all 26 whole reactions that were checked against tabulated enthalpies (of metal halides, carbonyls and RuO₄), all four methods put the way from the gaseous precursor to the film too far uphill, by a mean 1.6 to 1.9 eV a molecule (47% to 57% of the mean size). Their spread doesn't show this error, and how it's shared among the steps is unknown.", "A random 75 early fragments were searched again, about three times as hard and from another seed. In rev-vdW-DF2 that found a state over 0.1 eV lower (3% of a mean formation energy) in 6 of them, by at most 0.8 eV. The larger ones among them had had about 50 to 65 starts on PET-MAD, where later ones have 112."], "first_starts_that_became_something_else_on_PET-MAD": {"Hf(NH2)F4* + H*": 50, "Hf(NH3)F4*": 21, "HfH(NH2)F4*": 8, "Hf(NH2)F3* + F* + H*": 6, "others": 1}, "formation_energy_eV": {"reaction": "Hf(solid) + 4 HF(g) + NH3(g) → Hf(NH2)(HF)F3* + 2 H2(g)", "rev-vdW-DF2": -9.48, "r²SCAN+rVV10": -10.43, "optB88-vdW": -9.99, "RPBE": -7.72, "range": "2.71 eV, 29% of their mean size (0.95 eV without RPBE)", "signs": "agree"}, "in_rev-vdW-DF2": {"bonded": "Hf to 4 Hf and 1 N; F to 1 Hf (×3); N to 1 Hf", "bonds_to_the_slab_Å": {"Hf1–N(s)": [2.05], "Hf1–Hf(s)": [3.15, 3.18, 3.18, 3.19], "F4–Hf(s)": [2.29], "F5–Hf(s)": [2.27], "F6–Hf(s)": [2.27], "N7–Hf(s)": [2.35]}, "own_bonds_Å": {"Hf1–F2": 2.41, "F2–H3": 0.97, "Hf1–F4": 2.17, "Hf1–F5": 2.06, "Hf1–F6": 2.06, "Hf1–N7": 2.16, "N7–H8": 1.02, "N7–H9": 1.02}, "bader_charge_e": -0.65, "bader_charges_e": {"Hf1": 2.34, "F2": -0.73, "H3": 0.72, "F4": -0.8, "F5": -0.77, "F6": -0.77, "N7": -1.33, "H8": 0.35, "H9": 0.35}, "work_function_eV": {"clean": 2.87, "with_it": 2.8}, "d_band_centre_of_the_bonded_atoms_when_clean_eV": 1.44, "largest_move_of_a_slab_atom_Å": 0.12, "wavenumbers_cm-1": "61 70 78 113 123 140 154 169 182 200 252 269 290 322 383 436 440 491 494 635 648 653 825 1482 3277 3350 3428", "poses_and_their_eV_above_it_on_the_structures_mesh": [["Hf to 4 Hf and 1 N; F to 1 Hf (×3); N to 1 Hf", 0.0], ["Hf to 4 Hf and 1 N; F to 1 Hf (×2); N to 1 Hf", 0.29]], "structure_Å": "Hf1 0.00 0.00 2.08; F2 0.85 -0.43 4.30; H3 1.61 -0.81 3.82; F4 1.94 -0.96 2.21; F5 -0.90 -1.85 2.19; F6 0.94 1.83 2.19; N7 -1.92 0.96 2.30; H8 -2.70 0.42 2.70; H9 -1.96 1.90 2.70; Hf(s) -2.09 1.04 -0.04; Hf(s) 1.04 2.09 -0.07; Hf(s) 2.10 -1.05 -0.08; Hf(s) -1.05 -2.09 -0.07; N(s) 0.00 0.00 0.03"}, "doubts": ["Some of these results are doubtful; see the notes after them."], "notes_on_the_results": {"doubts": ["In DFT 1 of its 3 starts didn't stay whole, and the lowest of those became Hf(NH3)F4*, so this minimum may be a high and short-lived one, whose energy is no guide to how strongly the face binds it."]}, "run_times": ["a search for a fragment's poses with the learned potential PET-MAD (89 atoms): 683 s on 16 vCPUs (AMD EPYC).", "relaxations with a learned potential, and not DFT (89 atoms): 22 s on one shared H100.", "rev-vdW-DF2 relaxation of a slab, 4 runs (80 to 89 atoms): 41 to 576 s each on 16 vCPUs (AMD EPYC, Intel Xeon).", "rev-vdW-DF2 single point on a slab, with a search for lower electronic states, 3 runs (80 to 89 atoms): 50 to 641 s each on 16 vCPUs (AMD EPYC, Intel Xeon).", "r²SCAN+rVV10 single point on a slab, with a search for lower electronic states, 2 runs (80 to 89 atoms): 185 to 363 s each on 16 vCPUs (AMD EPYC, Intel Xeon).", "optB88-vdW single point on a slab, with a search for lower electronic states, 2 runs (80 to 89 atoms): 68 to 116 s each on 16 vCPUs (AMD EPYC).", "RPBE single point on a slab, with a search for lower electronic states, 2 runs (80 to 89 atoms): 60 to 68 s each on 16 vCPUs (AMD EPYC).", "rev-vdW-DF2 force constants of an adsorbate by finite differences in the DFT code, 2 runs (89 atoms): 1,271 to 1,731 s each on 16 vCPUs (Intel Xeon)."]}